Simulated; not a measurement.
{"material": "amorphous Si₆₉Al₃₁ oxide", "family": "silicate, aluminate and oxynitride glasses", "design": {"Al": 31, "Mg": 0, "Sr": 0, "La": 0, "Y": 0, "Sc": 0, "Ta": 0, "Ti": 0, "nitrogen": 0}, "nominal_atomic_percent": {"Si": 24.25, "Al": 10.9, "O": 64.85}, "method": "A learned potential (a NEP fitted to r²SCAN) cooled 16 melts of about 400 atoms from 3890 K at 7 K/ps in LAMMPS. Anions were kept from pairing in the melts, and any percentage of N in the name is of the anions. The densities and neighbours are the potential's, at 300 K, over the 16 that stayed amorphous. The mean coordination counts the anions around a cation, which lie within 2.4 Å of Al and 2.1 Å of Si. The neighbours are counted in the same way. The rest are means over small cells, which the potential quenched faster. r²SCAN in the DFT code relaxed the atoms without spin, in a cell whose volume the potential had set, and HSE06 was run on the result. A gap lies between a cell's highest filled and lowest empty levels at Γ, so tail and defect states count. The formation energy is from the elements' crystals and O₂ and N₂ molecules, with no correction. The quench is many orders of magnitude faster than any real melt's, and the glass has no hydrogen or pores, so a deposited film may be denser or lighter. This composition may crystallise or unmix when it is really melted.", "check_against_measurements": {"summary": "This method's density was compared with 56 measurements on bulk silicate, aluminate and oxynitride glasses, of which 23 were new after the potential's last refit. It was 4% low on average and 11% low at worst, in the only glass with Ta, and a change between two glasses was off by 3.7% (root mean square). Only one glass had Ti, and every one with nitrogen also had Mg, Sr, Sc, Y or La. The number density is the same quantity over the known mean mass, so it has the same errors. No deposited film was compared, and nor was any gap, formation energy or coordination number.", "properties": {"density": {"bar": "met", "least_change_taken_as_resolved": "8%"}, "number density": {"bar": "met", "least_change_taken_as_resolved": "8%"}}}, "density_g_per_cm3": {"mean": 2.309, "standard_error": 0.012}, "atoms_per_nm3": {"mean": 69.097, "standard_error": 0.351}, "mean_coordination": {"mean": 4.044, "standard_error": 0.007}, "formation_energy_ev_per_atom": {"mean": -2.948, "standard_error": 0.004}, "r2scan_gap_ev": {"mean": 4.765, "standard_error": 0.082}, "hse06_gap_ev": {"mean": 5.874, "standard_error": 0.085}, "each_glass_density_g_per_cm3": [2.379, 2.308, 2.36, 2.286, 2.268, 2.273, 2.298, 2.354, 2.308, 2.313, 2.364, 2.214, 2.273, 2.257, 2.367, 2.328], "neighbours": {"Al": {"O": {"number": 4.139, "distance_angstrom": 1.795}}, "Si": {"O": {"number": 4.001, "distance_angstrom": 1.627}}}, "small_cells": {"asked": 6, "relaxed": 6, "with_hse06": 6, "whose_relaxation_ended_early": 0, "with_crystalline_order": 0}, "run_times": ["a learned potential's quench at 7 K/ps in LAMMPS, 4 melts to a run, 4 runs (401 atoms): 3,141 to 5,844 s each on 4 vCPUs (AMD EPYC, Intel Xeon).", "a learned potential's quench of 6 small cells in LAMMPS (77 atoms): 320 s on 4 vCPUs (AMD EPYC).", "r²SCAN relaxation, 6 runs (77 to 82 atoms): 15 to 57 s each on 16 vCPUs (AMD EPYC, Intel Xeon).", "r²SCAN single point, 6 runs (77 to 82 atoms): 5 to 10 s each on 16 vCPUs (AMD EPYC, Intel Xeon).", "HSE06 single point, 6 runs (77 to 82 atoms): 10 to 32 s each on 16 vCPUs (AMD EPYC, Intel Xeon)."]}